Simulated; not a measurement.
{"formula": "MnGeO", "space_group": "Pmn2_1", "property": "Bader charges", "method": {"name": "r²SCAN, with Bader's analysis of the density", "program": "our DFT code", "known_error": "In our tests on over 100 crystals, our DFT code's and VASP's mean charges of an element differed by 0.01 e in the median, and by about 0.3 e at most, in perchlorates, where our DFT code's match a calculation with all the electrons."}, "notes": ["A Bader charge is not an oxidation state: in a salt it's usually smaller, and in an alloy it also counts how the atoms share the space.", "Our own script averages the atoms' charges, and gives any maximum of the density on a bond between two like atoms of a non-metal or metalloid to those atoms.", "Electrons between the atoms, as in an electride, count as an atom's unless the density has a maximum there.", "The remaining notes are on the crystal's structure and ground state.", "Without a U, r²SCAN can turn an insulating oxide or halide with moments into a metal.", "r²SCAN can give a metal moments that are too large, or that the real one lacks, and can choose the wrong order.", "r²SCAN's large moments on Mn made several metals' volumes over 5% too large in our tests."], "caution": "The crystal's structure or ground state is in some doubt; see the notes after the results.", "structure": {"cell": {"a": 3.049, "b": 5.773, "c": 4.716}, "sites": [["Mn", "2a", 0, 0.1835, 0], ["Ge", "2a", 0, 0.6395, 0.0966], ["O", "2a", 0, 0.8648, 0.7953]], "relaxed_in": "r²SCAN", "starting_structure": "a calculated one from the Alexandria database"}, "values": {"mean_charges_e": {"Mn": 1.19, "Ge": 0.13, "O": -1.32}, "mean_basin_volumes_Å3": {"Mn": 10.8, "Ge": 18.5, "O": 12.2}}, "ground_state": {"method": "r²SCAN", "program": "our DFT code", "energy_above_hull_meV_per_atom": 278, "magnetic_order": "ferromagnetic", "kind_of_order_is_decided_in_this_method": false}, "notes_on_the_results": {"notes": ["The remaining notes are on the crystal's structure and ground state.", "The crystal's relaxation began in space group Cmc2_1 with 6 atoms in the primitive cell, and didn't keep that symmetry.", "The magnetic order is undecided, since an order that lay near or below parallel spins in rougher runs has no final run on this structure."]}, "run_times": {"this_property": ["Our DFT code, r²SCAN single point with Bader charges (12 atoms, 648 k-points, spin-polarised): 3.4 min on 16 vCPUs (Intel Xeon)."]}}